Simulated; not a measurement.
{"formula": "ZrS", "space_group": "I4_1md", "property": "refractive index and optical absorption", "method": {"name": "r²SCAN by independent particles, moved to HSE06's gap, without excitons, local fields, phonons or spin–orbit coupling", "program": "dft", "known_error": "In our tests on 54 crystals with direct gaps over 1.2 eV, it missed the refractive index measured below the gap by 3% on average, while Abbe numbers were about a quarter too high, and absorption near the edge was often only half the measured."}, "notes": ["Coordinates of k are in the reciprocal axes of the conventional cell."], "caution": "Some of these results are doubtful; see the notes after them.", "values": {"refractive_index_at_long_wavelengths": 5.25, "electronic_permittivity": 27.5, "refractive_index_at_589_nm": 3.28, "refractive_index_at_589_nm_by_polarisation": {"across c": 3.11, "along c": 3.77}, "birefringence_at_long_wavelengths": 0.869, "birefringence_at_589_nm": 0.663, "abbe_number": null, "onset_of_direct_absorption_at_1_per_μm_eV": 0.45, "onset_above_band_gap_eV": 0.11, "onset_of_direct_absorption_at_10_per_μm_eV": 1.05, "direct_absorption_at_589_nm_per_μm": 59, "efficiency_of_an_ideal_solar_cell_0.5_μm_thick_by_direct_absorption_percent": 6.9}, "structure": {"cell": {"a": 3.445, "c": 12.059}, "sites": [["Zr", "4a", 0, 0, 0], ["S", "4a", 0, 0, 0.4165]], "relaxed_in": "r²SCAN", "starting_structure": "a calculated one from the Alexandria database"}, "ground_state": {"method": "r²SCAN", "program": "dft", "energy_above_hull_meV_per_atom": 16, "magnetic_order": "none"}, "notes_on_the_results": {"notes": ["Every transition is moved up by 0.25 eV, which makes the least direct gap 0.45 eV, as in HSE06. The band gap in HSE06 is 0.34 eV, and without phonons nothing is absorbed between the two.", "The transition across r²SCAN's least direct gap, at a point near k = (0.31, 0, 1), is allowed: its Kane energy 2|p|²/m is 1.05 eV, as a mean over polarisations (1.6 across c and 0.00 along c).", "Some polarisation reaches 1 per μm at 0.45 eV, and at 0.75 eV all of them do, a spread of 0.30 eV. By axis, it is first reached at 0.45 eV across c and 0.75 eV along c.", "Up to 7 eV, the mean ε₂, smoothed by 0.1 eV, has peaks of 34 at 1.6 eV and 9.6 at 6.0 eV.", "Light of 589 nm lies above the direct gap, so the index there is the real part of a complex one, which we haven't tested and which can change fast with the wavelength. The mean index doesn't rise from 656 nm to 486, where it is 3.62 and 3.15, so it has no Abbe number.", "Sunlight (AM1.5G) offers 67.9 mA/cm² above the band gap of 0.34 eV, of which a film 500 nm thick on a mirror, with no reflection at its front, absorbs 66.5 by direct transitions. With only the radiative loss of a perfect absorber with that gap, a film's efficiency would be 6.9%. That is as uncertain as the absorption near the edge.", "The shift exceeds the gap that it corrects, so the strength of the absorption near the edge is uncertain.", "Spin–orbit coupling, which is left out, narrows the least direct gap by 0.07 eV, and may move the onsets by as much.", "The onsets share the error of HSE06's gap. In our tests on 27 semiconductors to which it gave under 1 eV, HSE06 missed the measured gap by 0.2 eV on average.", "The remaining notes are on the crystal's structure and ground state.", "The crystal lies 16 meV per atom above another structure of this formula, one built by analogy with a form of HfS, in space group P-6m2.", "In r²SCAN, a gap as narrow as this crystal's is often half the real one, or less."]}, "run_times": {"this_property": ["HSE06 single point with band energies, 3 runs (4 atoms, 243 k-points): from 16 s (bands at 7 k-points) to 22 s (bands at 10 k-points) on 16 vCPUs (AMD EPYC), summing to 58 s.", "r²SCAN single point with independent-particle optics, 2 runs (4 atoms, 400 k-points): 7 s (1 k-point for the optics, 16 empty bands) and 3.6 min (25 empty bands, k·p interpolation between the k-points) on 4 vCPUs (AMD EPYC).", "Together these used 30 vCPU-minutes."]}}